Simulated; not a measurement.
{"material": "amorphous SiO₂/largely crystalline HfO₂ with an oxide layer of 50% Ge and 50% Nb", "family": "dipole layers between amorphous silica and largely crystalline hafnia", "design": {"dopant": "Nb", "codopant": "Ge", "share": 50}, "added_cations_1e14_per_cm2": {"Ge": 3.63, "Nb": 3.63}, "method": "Learned potentials made this structure. NEP89 quenched the two films, and PET-MAD relaxed them, and then, with every mass set to 25 u, melted the middle of the stack at 5000 K, held it at 3200 K for 4.5 ps, cooled it to 1400 K in 9 ps and then to 100 K, and relaxed it. r²SCAN at 500 eV (PAW, Γ point, dipole correction) then relaxed it for up to 12 steps, towards 0.12 eV/Å. Atoms tagged 0 stayed where the potentials put them, and those tagged 2 moved as one body. The undoped stacks' and crystalline oxides' values were calculated beforehand in the DFT code, with the same PAW files. A threshold shift is the vacuum step of a blank, which is the same stack with a layer of HfO₂, less this stack's.", "check_against_measurements": "This method missed its check: for six elements, differences between mean shifts were 0.32 V off, where 0.25 was allowed and predicting no change gives 0.44. That supports a large change's direction, and not its size. The other quantities are unchecked. No measured shift was compared for Ge. No measured shift was compared for Nb.", "limits": "There is no silicon channel, gate metal or fixed charge, and the layer was put at the interface by hand. The potentials have no explicit long-range electrostatics. PET-MAD's energies favour large dipoles more than r²SCAN's do, so it probably exaggerates differences between layers. The slab's free faces can set its gap. The melt's height is fixed by an assumed volume for each oxide, which the added thickness mostly repeats.", "note": "This is one small glass. Its step scatters from glass to glass by 0.6 to 1.2 V, depending on the layer, so only the mean of many is a prediction. A state's shares are as the DFT code divides it among the atoms, and another division would give other shares.", "zero_of_the_shifts": "The blank only adds HfO₂ to HfO₂, which should shift nothing, yet its vacuum step lies 0.26 ± 0.05 V from that of the stack with no layer, for an unknown cause. So the zero of these shifts is unsure by about that much, and those from the blank were mostly more negative than the measured ones. This layer's mean shift is negative from the blank and positive from the stack with no layer, so the calculation doesn't show which way it moves a threshold.", "threshold_shift_of_all_cells_V": {"mean": -0.135, "standard_error": 0.064, "cells": 125, "mean_from_the_stack_with_no_layer": 0.124}, "r2SCAN": {"vacuum_step_hafnia_less_silica_eV": -0.737, "slab_gap_eV": 3.596, "highest_filled_state_shares": {"O": 0.93, "Si": 0.0, "Hf": 0.07, "Nb": 0.0, "Ge": 0.0}, "lowest_empty_state_shares": {"O": 0.33, "Si": 0.01, "Hf": 0.05, "Nb": 0.6, "Ge": 0.01}, "threshold_shift_V": -0.833, "largest_force_left_eV_per_angstrom": 0.099, "dopants": {"Ge": {"effective_coordination_number": 4.42, "oxygen_bond_angstrom": 1.788, "share_of_its_oxygens_on_Si": 0.24, "share_of_its_oxygens_on_Hf": 0.53}, "Nb": {"effective_coordination_number": 4.01, "oxygen_bond_angstrom": 1.887, "share_of_its_oxygens_on_Si": 0.24, "share_of_its_oxygens_on_Hf": 0.53}}, "Si_O_Si_bridges": 42, "oxygens_on_one_Si": 12, "O_O_bonds": 0}, "structure_from_the_learned_potentials": {"cell_angstrom": [10.5, 10.5, 29.0], "elements": "O Si Si O O Si Si O O Si O O O O O O Si Si O O O O O Si O O O O O Si O O Si Si Si O O O O O Si O Si O O Si O Si O O O O O O Si Si Si O Si O Si O O O O O Si Si Si O O O O O O O Hf O O Hf Hf O Hf O Hf O O Hf O O O Hf O O Hf O Hf O O Hf O O O O Hf O O O Hf Hf O O O Hf O Hf O Hf O O O Hf O Hf O Hf O O O Hf O O Hf O O Hf O Hf O O O Hf O O Nb O Nb O O Nb O O O O Ge Nb O O Ge O Ge O O Ge O O O O O O", "tags": "01110110100100100000110011110000010110001101001101000110001101001101100012212112121121211212222111121122221221122221211121122112121112212211212211111111111111111111111111", "positions_angstrom": [[3.617, 1.126, 7.152], [0.719, 2.7, 9.823], [8.822, 0.834, 13.037], [7.534, 0.722, 9.676], [2.63, 7.328, 5.326], [7.34, 6.161, 11.487], [0.95, 2.637, 12.849], [6.095, 4.151, 5.563], [6.789, 5.292, 12.743], [1.507, 3.139, 5.948], [9.418, 0.23, 5.78], [2.073, 8.369, 9.785], [2.141, 4.634, 5.709], [0.182, 6.115, 5.771], [6.223, 2.896, 9.935], [10.441, 2.784, 5.616], [6.279, 2.517, 5.753], [1.749, 6.162, 6.102], [7.219, 9.412, 6.631], [8.988, 1.961, 7.702], [0.854, 3.356, 11.347], [4.802, 6.224, 19.643], [2.459, 2.173, 5.052], [8.832, 9.543, 6.732], [7.772, 1.546, 11.995], [4.474, 8.371, 10.842], [7.791, 7.611, 12.12], [3.025, 5.123, 11.665], [9.32, 8.074, 6.336], [2.61, 7.685, 8.421], [4.846, 8.746, 6.092], [6.202, 2.205, 7.352], [6.778, 5.261, 6.553], [8.989, 8.071, 13.128], [9.443, 6.507, 6.707], [10.207, 1.416, 9.86], [5.198, 1.151, 11.48], [1.699, 2.822, 7.543], [9.465, 6.393, 8.339], [7.808, 2.2, 5.301], [2.272, 7.702, 13.975], [6.126, 6.397, 10.432], [3.26, 8.761, 5.869], [0.59, 6.032, 10.483], [5.09, 1.649, 5.036], [9.194, 1.832, 6.078], [2.291, 2.096, 9.636], [2.918, 8.736, 11.118], [9.324, 9.931, 8.231], [8.544, 5.426, 10.644], [3.969, 6.852, 8.735], [2.619, 8.9, 7.347], [6.53, 4.688, 8.053], [9.109, 9.7, 12.89], [6.653, 1.566, 10.803], [3.077, 2.262, 8.179], [6.088, 8.315, 6.999], [6.265, 6.781, 6.508], [9.836, 5.449, 9.625], [10.38, 3.962, 9.152], [3.602, 1.123, 5.521], [0.605, 4.075, 13.605], [8.343, 5.433, 6.208], [1.749, 6.509, 7.709], [8.858, 7.828, 14.776], [10.109, 6.875, 12.941], [5.746, 3.326, 8.43], [8.978, 0.875, 8.917], [5.167, 7.447, 9.695], [5.972, 8.356, 8.631], [3.092, 10.142, 5.019], [4.138, 3.494, 8.279], [6.834, 9.613, 20.366], [0.357, 7.867, 21.958], [0.406, 9.618, 23.913], [5.897, 7.994, 17.695], [1.772, 9.616, 22.438], [3.693, 7.83, 14.664], [3.779, 1.168, 18.934], [7.02, 2.609, 22.456], [9.119, 7.563, 19.692], [5.609, 0.864, 21.968], [5.61, 0.672, 19.783], [6.599, 2.488, 20.331], [9.612, 4.36, 23.548], [0.135, 6.312, 19.297], [8.464, 9.614, 23.978], [0.072, 4.133, 19.824], [8.463, 2.491, 16.864], [8.132, 4.359, 22.169], [3.176, 2.603, 16.681], [7.02, 6.11, 22.456], [3.207, 9.614, 23.972], [8.466, 6.114, 23.978], [1.771, 2.615, 22.435], [9.5, 9.503, 19.807], [4.325, 7.476, 16.516], [1.261, 3.98, 18.171], [0.923, 9.195, 17.539], [7.024, 9.611, 22.452], [8.74, 4.616, 19.224], [2.234, 5.617, 20.213], [5.65, 2.61, 23.928], [5.605, 4.359, 21.97], [1.77, 6.116, 22.438], [2.886, 7.867, 22.154], [6.146, 3.828, 17.694], [8.135, 7.861, 22.164], [9.61, 7.862, 23.548], [4.01, 4.704, 20.345], [7.37, 6.69, 20.286], [5.606, 7.855, 21.969], [8.465, 2.609, 23.981], [9.612, 0.863, 23.547], [5.651, 6.108, 23.929], [2.729, 9.834, 18.545], [0.355, 4.365, 21.956], [5.79, 7.904, 19.757], [6.253, 6.768, 15.422], [2.93, 7.693, 17.965], [0.408, 2.616, 23.913], [1.714, 6.049, 18.054], [6.314, 9.732, 15.602], [4.353, 4.364, 23.55], [5.65, 9.612, 23.919], [10.214, 5.793, 14.765], [3.809, 3.696, 18.741], [2.889, 0.864, 22.152], [1.721, 9.796, 20.303], [4.354, 7.863, 23.55], [3.693, 5.53, 16.771], [8.165, 1.145, 14.466], [0.128, 0.567, 19.886], [2.885, 4.368, 22.154], [0.406, 6.114, 23.914], [7.491, 8.198, 16.359], [0.36, 0.869, 21.956], [4.355, 0.862, 23.548], [8.407, 5.015, 14.971], [9.55, 2.288, 19.65], [8.137, 0.862, 22.161], [7.745, 3.032, 18.748], [3.208, 2.615, 23.965], [3.208, 6.117, 23.969], [4.63, 3.789, 16.648], [4.157, 0.141, 13.917], [1.43, 5.48, 12.11], [2.5, 2.122, 12.961], [1.369, 1.048, 18.291], [7.535, 1.06, 16.284], [8.714, 9.973, 16.51], [2.764, 10.282, 11.521], [2.3, 7.798, 12.311], [1.775, 6.143, 14.024], [3.711, 0.925, 12.443], [0.149, 9.648, 15.958], [1.124, 8.632, 14.59], [5.457, 4.211, 14.95], [2.464, 2.475, 18.456], [8.57, 7.584, 17.837], [6.741, 5.311, 14.512], [0.647, 0.734, 15.559], [1.69, 2.677, 20.325], [4.788, 0.151, 15.533], [6.838, 0.938, 18.182], [5.617, 1.676, 15.899], [10.291, 1.535, 12.924], [3.796, 9.745, 16.638], [0.528, 6.194, 16.46], [4.416, 9.403, 19.647]]}, "structure_after_r2SCAN": {"cell_angstrom": [10.5, 10.5, 29.0], "elements": "O Si Si O O Si Si O O Si O O O O O O Si Si O O O O O Si O O O O O Si O O Si Si Si O O O O O Si O Si O O Si O Si O O O O O O Si Si Si O Si O Si O O O O O Si Si Si O O O O O O O Hf O O Hf Hf O Hf O Hf O O Hf O O O Hf O O Hf O Hf O O Hf O O O O Hf O O O Hf Hf O O O Hf O Hf O Hf O O O Hf O Hf O Hf O O O Hf O O Hf O O Hf O Hf O O O Hf O O Nb O Nb O O Nb O O O O Ge Nb O O Ge O Ge O O Ge O O O O O O", "tags": "01110110100100100000110011110000010110001101001101000110001101001101100012212112121121211212222111121122221221122221211121122112121112212211212211111111111111111111111111", "positions_angstrom": [[3.617, 1.126, 7.152], [0.737, 2.678, 9.782], [8.954, 0.763, 12.919], [7.534, 0.705, 9.63], [2.63, 7.328, 5.326], [7.414, 6.132, 11.426], [1.052, 2.602, 12.788], [6.095, 4.151, 5.563], [6.891, 5.228, 12.654], [1.507, 3.139, 5.948], [9.418, 0.23, 5.78], [2.091, 8.393, 9.773], [2.141, 4.634, 5.709], [0.182, 6.115, 5.771], [6.253, 2.889, 9.923], [10.441, 2.784, 5.616], [6.279, 2.517, 5.753], [1.749, 6.162, 6.102], [7.219, 9.412, 6.631], [8.988, 1.961, 7.702], [0.933, 3.348, 11.29], [5.052, 6.105, 19.583], [2.459, 2.173, 5.052], [8.832, 9.543, 6.732], [7.858, 1.499, 11.933], [4.517, 8.394, 10.809], [7.914, 7.555, 12.069], [3.133, 5.113, 11.492], [9.32, 8.074, 6.336], [2.61, 7.685, 8.421], [4.846, 8.746, 6.092], [6.202, 2.205, 7.352], [6.778, 5.261, 6.553], [9.158, 8.014, 13.018], [9.443, 6.507, 6.707], [10.213, 1.406, 9.845], [5.257, 1.102, 11.427], [1.699, 2.822, 7.543], [9.465, 6.393, 8.339], [7.808, 2.2, 5.301], [2.451, 7.598, 13.893], [6.178, 6.402, 10.403], [3.26, 8.761, 5.869], [0.667, 6.01, 10.398], [5.09, 1.649, 5.036], [9.194, 1.832, 6.078], [2.297, 2.034, 9.611], [2.963, 8.737, 11.092], [9.324, 9.931, 8.231], [8.601, 5.381, 10.591], [3.969, 6.852, 8.735], [2.619, 8.9, 7.347], [6.53, 4.688, 8.053], [9.27, 9.638, 12.74], [6.699, 1.551, 10.777], [3.077, 2.262, 8.179], [6.088, 8.315, 6.999], [6.265, 6.781, 6.508], [9.89, 5.428, 9.589], [10.409, 3.938, 9.106], [3.602, 1.123, 5.521], [0.734, 4.024, 13.546], [8.343, 5.433, 6.208], [1.749, 6.509, 7.709], [9.059, 7.769, 14.666], [10.285, 6.836, 12.817], [5.746, 3.326, 8.43], [8.983, 0.871, 8.909], [5.185, 7.433, 9.689], [5.972, 8.356, 8.631], [3.092, 10.142, 5.019], [4.138, 3.494, 8.279], [7.143, 9.465, 20.234], [0.668, 7.721, 21.829], [0.717, 9.472, 23.784], [6.148, 7.872, 17.578], [2.083, 9.47, 22.309], [3.883, 7.714, 14.554], [4.093, 1.035, 18.835], [7.332, 2.464, 22.327], [9.416, 7.423, 19.575], [5.92, 0.719, 21.839], [5.918, 0.53, 19.678], [6.902, 2.359, 20.205], [9.924, 4.215, 23.419], [0.43, 6.182, 19.168], [8.776, 9.468, 23.849], [0.396, 4.005, 19.699], [8.775, 2.369, 16.76], [8.443, 4.214, 22.041], [3.459, 2.461, 16.576], [7.332, 5.965, 22.327], [3.518, 9.469, 23.843], [8.778, 5.968, 23.849], [2.083, 2.47, 22.306], [9.797, 9.368, 19.68], [4.584, 7.348, 16.387], [1.576, 3.85, 18.043], [1.202, 9.102, 17.438], [7.335, 9.466, 22.323], [9.053, 4.497, 19.122], [2.52, 5.447, 20.081], [5.962, 2.464, 23.8], [5.916, 4.213, 21.841], [2.082, 5.971, 22.309], [3.198, 7.721, 22.025], [6.468, 3.72, 17.561], [8.446, 7.716, 22.036], [9.922, 7.717, 23.419], [4.311, 4.544, 20.232], [7.662, 6.55, 20.155], [5.918, 7.71, 21.84], [8.776, 2.464, 23.852], [9.924, 0.717, 23.418], [5.962, 5.962, 23.8], [3.037, 9.706, 18.443], [0.666, 4.219, 21.828], [6.078, 7.763, 19.636], [6.47, 6.695, 15.307], [3.206, 7.568, 17.849], [0.719, 2.47, 23.785], [2.009, 5.924, 17.929], [6.55, 9.644, 15.479], [4.665, 4.218, 23.421], [5.961, 9.466, 23.79], [10.408, 5.777, 14.682], [4.149, 3.55, 18.618], [3.2, 0.718, 22.023], [2.017, 9.655, 20.186], [4.665, 7.717, 23.421], [3.988, 5.402, 16.664], [8.351, 1.032, 14.368], [0.427, 0.422, 19.763], [3.196, 4.222, 22.025], [0.718, 5.968, 23.786], [7.726, 8.117, 16.275], [0.671, 0.724, 21.827], [4.666, 0.717, 23.42], [8.613, 4.961, 14.843], [9.868, 2.16, 19.527], [8.449, 0.716, 22.032], [8.068, 2.925, 18.64], [3.519, 2.469, 23.836], [3.519, 5.971, 23.84], [4.92, 3.647, 16.557], [4.306, 0.113, 13.878], [1.545, 5.416, 12.0], [2.606, 2.116, 12.879], [1.679, 0.917, 18.184], [7.781, 0.973, 16.202], [8.94, 9.873, 16.432], [2.806, 10.266, 11.54], [2.406, 7.743, 12.247], [1.954, 6.039, 13.908], [3.802, 0.89, 12.428], [0.368, 9.564, 15.896], [1.3, 8.501, 14.537], [5.701, 4.095, 14.848], [2.775, 2.341, 18.338], [8.842, 7.487, 17.725], [6.942, 5.233, 14.414], [0.868, 0.639, 15.461], [2.027, 2.551, 20.198], [5.033, 0.073, 15.457], [7.12, 0.799, 18.069], [5.859, 1.593, 15.836], [10.413, 1.484, 12.801], [4.072, 9.624, 16.546], [0.781, 6.105, 16.363], [4.717, 9.268, 19.544]]}, "run_times": ["melt and quench of 2 cells with the learned potential PET-MAD, 64 runs (170 atoms): 2,487 to 5,472 s each on 4 vCPUs (AMD EPYC, Intel Xeon).", "r²SCAN relaxation, 128 runs (170 atoms): 121 to 1,749 s each on 16 vCPUs (AMD EPYC, Intel Xeon).", "HSE06 single point, 4 runs (170 atoms): 461 to 986 s each on 16 vCPUs (AMD EPYC, Intel Xeon)."]}